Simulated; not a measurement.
{"formula": "MgCd7Te8", "space_group": "F-43m", "property": "orbital make-up of the electronic states", "method": {"name": "r²SCAN+rVV10, with Löwdin's projections of the states", "program": "our DFT code", "known_error": "In our tests on 61 crystals, our DFT code and VASP agreed within 0.05 eV on a centre and 1 point on a share nine times in ten, but another choice of orbitals often changes a share by 10 to 60% of itself, and typically moves a centre by 0.1 eV, or by 0.3 for an early metal's d and 0.7 for a metal's p."}, "notes": ["Our DFT code projects the states on free atoms' orbitals, made orthogonal by Löwdin's method, and our own script averages over energy, so counts and shares are approximate.", "A shell's centre is the mean energy of the middle 80% of its filled states, over all its element's atoms, and its marks are the means around their 10% and 90% points. Its count includes its share of the bonds, so a formally empty shell has one too.", "In our tests against measurement (in arXiv:1505.05245 and arXiv:2007.11150), r²SCAN put the d states of Zn and Cd 1.6 to 3.2 eV too high.", "Energies are from the valence-band top, and states are counted down to −17 eV. A shell may have gaps between its marks, so its centre is a mean and needn't be a level. Weight in a distant band can pull a mark far out, and the centre too.", "The shares of the highest filled and the lowest empty state are means over any states that are degenerate with them. Those within 0.3 eV can differ, since a flatter band nearby can outweigh that state.", "These states are calculated without spin–orbit coupling, which would split Te 5p.", "The remaining notes are on the crystal's structure and ground state.", "The gap in r²SCAN+rVV10 is typically 20 to 30% too narrow, by our tests.", "With spin–orbit coupling a gap in r²SCAN+rVV10 is usually too narrow, so it needn't be nearer the real one than the gap without."], "caution": "Some of these results are doubtful; see the notes after them.", "structure": {"cell": {"a": 13.013}, "sites": [["Mg", "4a", 0, 0, 0], ["Cd", "4b", 0.5, 0.5, 0.5], ["Cd", "24g", 0.0007, 0.25, 0.25], ["Te", "16e", 0.1236, 0.1236, 0.1236], ["Te", "16e", 0.625, 0.625, 0.625]], "relaxed_in": "r²SCAN+rVV10", "starting_structure": "an ordered model of a disordered alloy, made by putting other elements into a structure from the Materials Project or the Crystallography Open Database and relaxing it with the learned potential PET-OMat"}, "values": {"filled_shells": {"Cd 4d": {"electrons_per_atom": 10.0, "centre_eV": -8.23, "lower_mark_eV": -8.4, "upper_mark_eV": -7.9}, "Te 5s": {"electrons_per_atom": 1.9, "centre_eV": -10.69, "lower_mark_eV": -11.1, "upper_mark_eV": -7.6}, "Te 5p": {"electrons_per_atom": 5.1, "centre_eV": -1.92, "lower_mark_eV": -4.1, "upper_mark_eV": -0.7}}, "shares_within_0.3_eV_of_the_valence_band_top_percent": {"Te 5p": 93, "Cd 4d": 4, "the rest": 3}, "shares_within_0.3_eV_of_the_conduction_band_bottom_percent": {"Te 5s": 24, "Te 5p": 11, "the rest": 65}, "shares_of_the_highest_filled_state_percent": {"Te 5p": 94, "Cd 4d": 4, "the rest": 2}, "shares_of_the_lowest_empty_state_percent": {"Te 5s": 28, "Te 5p": 2, "the rest": 71}}, "ground_state": {"method": "r²SCAN+rVV10", "program": "our DFT code", "energy_above_hull_meV_per_atom": 1, "magnetic_order": "none"}, "notes_on_the_results": {"notes": ["At the conduction-band bottom the band is so light that few k-points lie near it, so the shares within 0.3 eV of it may be off by 10 points.", "The rest of the states lies in shells that aren't named, such as most elements' outer s, or in no orbital, as between the atoms. At the conduction-band bottom it is so large that the named shells are a poor description. Most metals' empty p shells aren't projected on, so their neighbours' counts and shares take in part of that weight.", "The remaining notes are on the crystal's structure and ground state.", "The ground state's band edges weren't searched for again with spin–orbit coupling, so its gap with that may be too wide."]}, "run_times": {"this_property": ["Our DFT code, r²SCAN+rVV10 single point with density of states (16 atoms, 4×4×4 k-mesh, 8×8×8 k-mesh for the density of states): 38 s on 16 vCPUs (AMD EPYC)."]}}